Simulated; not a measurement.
{"formula": "KLi2Bi3S6", "space_group": "C2/m", "property": "electric field gradients and quadrupole couplings", "method": {"name": "r²SCAN", "program": "dft", "known_error": "In our tests on 74 crystals, 83 quadrupole couplings of various elements lay typically 10% from the measured ones, and within 25% four times in five, though small ones can be far off."}, "notes": ["The gradients are for atoms at rest. Vzz is the tensor's principal value of largest size. A coupling is the size of eQVzz/h, for the isotope's tabulated quadrupole moment Q (Stone, IAEA, INDC(NDS)-0833, 2021, and for Bi arXiv:2503.19488). A site's number counts its element's sites in the structure's order. The gradients are calculated with harder PAW data than usual, which can change the gradients at elements other than Bi by about a tenth.", "Spin–orbit coupling is left out, which can move the gradients at and beside Bi. In our tests it moved some heavy elements' by next to nothing, and Bi's in Bi₂Se₃ by over half.", "The remaining notes are on the crystal's structure and ground state.", "Without spin–orbit coupling, the gap in r²SCAN of a compound of Pb, Bi or Po can be far wider than the real one, as it is in PbTe and Bi₂Te₃.", "With spin–orbit coupling a gap in r²SCAN is usually too narrow, so it needn't be nearer the real one than the gap without."], "caution": "Some of these results are doubtful; see the notes after them.", "values": {"sites": {"K": {"Vzz_1e21_V_per_m2": -1.49, "asymmetry": 0.4, "isotope": "39K", "quadrupole_coupling_size_MHz": 2.18, "highest_NQR_line_MHz": 1.12}, "Li": {"Vzz_1e21_V_per_m2": 0.074, "asymmetry": 0.96, "isotope": "7Li", "quadrupole_coupling_size_MHz": 0.071, "highest_NQR_line_MHz": 0.041}, "Bi1": {"Vzz_1e21_V_per_m2": 20.6, "asymmetry": 0.15, "Vzz_axis": "towards a neighbouring S", "isotope": "209Bi", "quadrupole_coupling_size_MHz": 211, "highest_NQR_line_MHz": 35.0}, "Bi2": {"Vzz_1e21_V_per_m2": -18.6, "asymmetry": 0.19, "Vzz_axis": "at 17° to its shortest bond (to S)", "isotope": "209Bi", "quadrupole_coupling_size_MHz": 190, "highest_NQR_line_MHz": 31.6}, "S1": {"Vzz_1e21_V_per_m2": -3.26, "asymmetry": 0.91, "isotope": "33S", "quadrupole_coupling_size_MHz": 5.46, "highest_NQR_line_MHz": 3.09}, "S2": {"Vzz_1e21_V_per_m2": 4.9, "asymmetry": 0.47, "isotope": "33S", "quadrupole_coupling_size_MHz": 8.23, "highest_NQR_line_MHz": 4.26}, "S3": {"Vzz_1e21_V_per_m2": -1.54, "asymmetry": 0.53, "isotope": "33S", "quadrupole_coupling_size_MHz": 2.58, "highest_NQR_line_MHz": 1.35}}}, "structure": {"cell": {"a": 17.369, "b": 4.048, "c": 8.467, "beta": 102.37}, "sites": [["K", "2a", 0, 0, 0], ["Li", "4i", 0.3362, 0, 0.712], ["Bi", "2c", 0, 0, 0.5], ["Bi", "4i", 0.3325, 0, 0.1711], ["S", "4i", 0.1697, 0, 0.6124], ["S", "4i", 0.178, 0, 0.102], ["S", "4i", 0.4844, 0, 0.7198]], "relaxed_in": "r²SCAN", "starting_structure": "a calculated one from the Alexandria database"}, "ground_state": {"method": "r²SCAN", "program": "dft", "energy_above_hull_meV_per_atom": 28, "magnetic_order": "none"}, "notes_on_the_results": {"notes": ["By Löwdin's projections, Bi1's p orbital along the axis of Vzz holds 0.68 electrons, and the two across it 0.72 each on average; Bi2's p orbital along the axis of Vzz holds 0.76 electrons, and the two across it 0.71 each on average. These counts move charge from anions to cations, so they compare only between sites with like neighbours, and to about 0.03 electron. In our tests an imbalance of under 0.2 electron followed the gradient poorly.", "Where the asymmetry is near 1, Vzz's sign and axis say little."]}, "run_times": {"this_property": ["r²SCAN single point with electric field gradients (12 atoms, 162 k-points, 800 eV cutoff): 68 s on 4 vCPUs (Intel Xeon).", "r²SCAN single point (12 atoms, 162 k-points): 24 s on 4 vCPUs (Intel Xeon).", "Together these used 6.1 vCPU-minutes."]}}